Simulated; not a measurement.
{"formula": "Pd2P2O7", "space_group": "C2/c", "property": "infrared spectrum", "method": {"name": "r²SCAN, from the harmonic vibrations at Γ and the Born charges", "program": "dft", "known_error": "In our tests of r²SCAN on 200 measured infrared and Raman lines of 41 crystals, half of the frequencies were within 1.6% and nine in ten within 7%, soft ones worst, but no intensity was compared with a measurement."}, "notes": ["By symmetry, the optical modes are 13Ag + 14Bg, seen in Raman spectra alone; and 18Au + 18Bu, seen in infrared spectra alone.", "Only a few kinds of bond are examined in naming a mode's motion, so it may also stretch others.", "The lines are at their harmonic, transverse frequencies. Stability away from Γ wasn't calculated. Intensities are areas, averaged over directions and for a mole of the formula as it's written. A relative one has the largest as 100, and is null where symmetry forbids the line. Brackets give the direction of the field that is absorbed. Only the main shares of the kinetic energy are given.", "The remaining notes are on the crystal's structure and ground state.", "In our tests on compounds of Rh, Ir, Pd, Pt or Au with oxygen or a halogen, the gap in r²SCAN was typically 30 to 50% narrower than HSE06's, which may itself be too wide."], "caution": "Some of these results are doubtful; see the notes after them.", "structure": {"cell": {"a": 13.193, "b": 5.321, "c": 8.016, "beta": 97.72}, "sites": [["Pd", "4a", 0, 0, 0], ["Pd", "4c", 0.25, 0.25, 0], ["P", "8f", 0.1094, 0.3758, 0.2686], ["O", "4e", 0, 0.5136, 0.25], ["O", "8f", 0.1116, 0.2509, 0.0917], ["O", "8f", 0.1129, 0.1894, 0.4113], ["O", "8f", 0.1902, 0.424, 0.788]], "relaxed_in": "r²SCAN", "starting_structure": "a calculated one from the Materials Project"}, "values": {"infrared_active_lines": 36, "strongest_line_cm-1": 1037, "its_intensity_km_per_mol": 1608, "total_intensity_km_per_mol": 8403, "highest_polar_longitudinal_frequency_cm-1": 1210, "lines": [{"frequency_cm-1": 80, "symmetry": "Bu (⊥ b)", "relative_intensity": 0, "raman_active": false, "kinetic_energy": "Pd 74%, O 24%"}, {"frequency_cm-1": 84, "symmetry": "Bg", "relative_intensity": null, "raman_active": true, "kinetic_energy": "O 71%, P 29%", "motion": "shifts P₂O₇ groups"}, {"frequency_cm-1": 106, "symmetry": "Au (∥ b)", "relative_intensity": 0, "raman_active": false, "kinetic_energy": "Pd 81%, O 19%"}, {"frequency_cm-1": 116, "symmetry": "Ag", "relative_intensity": null, "raman_active": true, "kinetic_energy": "O 90%", "motion": "bends P₂O₇ groups"}, {"frequency_cm-1": 119, "symmetry": "Bg", "relative_intensity": null, "raman_active": true, "kinetic_energy": "O 93%", "motion": "turns P₂O₇ groups"}, {"frequency_cm-1": 130, "symmetry": "Au (∥ b)", "relative_intensity": 0, "raman_active": false, "kinetic_energy": "Pd 90%"}, {"frequency_cm-1": 139, "symmetry": "Au (∥ b)", "relative_intensity": 0, "raman_active": false, "kinetic_energy": "Pd 80%, O 18%"}, {"frequency_cm-1": 139, "symmetry": "Bu (⊥ b)", "relative_intensity": 0, "raman_active": false, "kinetic_energy": "Pd 92%"}, {"frequency_cm-1": 159, "symmetry": "Bu (⊥ b)", "relative_intensity": 0, "raman_active": false, "kinetic_energy": "Pd 42%, O 42%, P 16%"}, {"frequency_cm-1": 161, "symmetry": "Ag", "relative_intensity": null, "raman_active": true, "kinetic_energy": "O 66%, P 34%", "motion": "shifts P₂O₇ groups"}, {"frequency_cm-1": 171, "symmetry": "Au (∥ b)", "relative_intensity": 0, "raman_active": false, "kinetic_energy": "Pd 56%, O 35%"}, {"frequency_cm-1": 178, "symmetry": "Bu (⊥ b)", "relative_intensity": 0, "raman_active": false, "kinetic_energy": "Pd 51%, O 48%"}, {"frequency_cm-1": 185, "symmetry": "Au (∥ b)", "relative_intensity": 1, "raman_active": false, "kinetic_energy": "Pd 60%, O 38%"}, {"frequency_cm-1": 199, "symmetry": "Au (∥ b)", "relative_intensity": 0, "raman_active": false, "kinetic_energy": "O 55%, Pd 30%, P 16%"}, {"frequency_cm-1": 202, "symmetry": "Bu (⊥ b)", "relative_intensity": 1, "raman_active": false, "kinetic_energy": "Pd 59%, O 35%"}, {"frequency_cm-1": 212, "symmetry": "Bg", "relative_intensity": null, "raman_active": true, "kinetic_energy": "O 81%, P 19%"}, {"frequency_cm-1": 230, "symmetry": "Bu (⊥ b)", "relative_intensity": 0, "raman_active": false, "kinetic_energy": "O 54%, Pd 41%"}, {"frequency_cm-1": 242, "symmetry": "Ag", "relative_intensity": null, "raman_active": true, "kinetic_energy": "O 99%", "motion": "bends P₂O₇ groups"}, {"frequency_cm-1": 255, "symmetry": "Au (∥ b)", "relative_intensity": 2, "raman_active": false, "kinetic_energy": "Pd 61%, O 30%"}, {"frequency_cm-1": 264, "symmetry": "Bg", "relative_intensity": null, "raman_active": true, "kinetic_energy": "O 63%, P 37%"}, {"frequency_cm-1": 286, "symmetry": "Bu (⊥ b)", "relative_intensity": 3, "raman_active": false, "kinetic_energy": "Pd 54%, O 41%"}, {"frequency_cm-1": 292, "symmetry": "Au (∥ b)", "relative_intensity": 0, "raman_active": false, "kinetic_energy": "O 79%, Pd 20%", "motion": "bends P₂O₇ groups"}, {"frequency_cm-1": 311, "symmetry": "Bg", "relative_intensity": null, "raman_active": true, "kinetic_energy": "O 97%", "motion": "bends P₂O₇ groups"}, {"frequency_cm-1": 328, "symmetry": "Bu (⊥ b)", "relative_intensity": 2, "raman_active": false, "kinetic_energy": "O 50%, P 28%, Pd 22%"}, {"frequency_cm-1": 334, "symmetry": "Ag", "relative_intensity": null, "raman_active": true, "kinetic_energy": "O 77%, P 23%", "motion": "bends P₂O₇ groups"}, {"frequency_cm-1": 342, "symmetry": "Ag", "relative_intensity": null, "raman_active": true, "kinetic_energy": "O 87%", "motion": "bends P₂O₇ groups"}, {"frequency_cm-1": 346, "symmetry": "Bu (⊥ b)", "relative_intensity": 1, "raman_active": false, "kinetic_energy": "O 79%", "motion": "bends P₂O₇ groups"}, {"frequency_cm-1": 383, "symmetry": "Au (∥ b)", "relative_intensity": 2, "raman_active": false, "kinetic_energy": "O 66%, Pd 18%, P 16%", "motion": "bends P₂O₇ groups"}, {"frequency_cm-1": 395, "symmetry": "Au (∥ b)", "relative_intensity": 5, "raman_active": false, "kinetic_energy": "O 80%", "motion": "bends P₂O₇ groups"}, {"frequency_cm-1": 398, "symmetry": "Bg", "relative_intensity": null, "raman_active": true, "kinetic_energy": "O 86%", "motion": "stretches Pd–O"}, {"frequency_cm-1": 424, "symmetry": "Ag", "relative_intensity": null, "raman_active": true, "kinetic_energy": "O 68%, P 32%", "motion": "bends P₂O₇ groups"}, {"frequency_cm-1": 429, "symmetry": "Bg", "relative_intensity": null, "raman_active": true, "kinetic_energy": "O 65%, P 35%", "motion": "bends P₂O₇ groups"}, {"frequency_cm-1": 440, "symmetry": "Au (∥ b)", "relative_intensity": 1, "raman_active": false, "kinetic_energy": "O 55%, P 33%", "motion": "bends P₂O₇ groups"}, {"frequency_cm-1": 441, "symmetry": "Bu (⊥ b)", "relative_intensity": 1, "raman_active": false, "kinetic_energy": "O 75%, P 21%", "motion": "bends P₂O₇ groups"}, {"frequency_cm-1": 459, "symmetry": "Bu (⊥ b)", "relative_intensity": 10, "raman_active": false, "kinetic_energy": "O 54%, P 24%, Pd 22%", "motion": "stretches Pd–O"}, {"frequency_cm-1": 477, "symmetry": "Ag", "relative_intensity": null, "raman_active": true, "kinetic_energy": "O 88%", "motion": "bends P₂O₇ groups"}, {"frequency_cm-1": 517, "symmetry": "Bg", "relative_intensity": null, "raman_active": true, "kinetic_energy": "O 78%, P 22%", "motion": "bends P₂O₇ groups"}, {"frequency_cm-1": 525, "symmetry": "Au (∥ b)", "relative_intensity": 3, "raman_active": false, "kinetic_energy": "O 78%", "motion": "bends P₂O₇ groups"}, {"frequency_cm-1": 528, "symmetry": "Bu (⊥ b)", "relative_intensity": 17, "raman_active": false, "kinetic_energy": "O 78%, P 18%", "motion": "bends P₂O₇ groups"}, {"frequency_cm-1": 559, "symmetry": "Ag", "relative_intensity": null, "raman_active": true, "kinetic_energy": "O 82%, P 18%", "motion": "bends P₂O₇ groups"}, {"frequency_cm-1": 584, "symmetry": "Bg", "relative_intensity": null, "raman_active": true, "kinetic_energy": "O 83%, P 17%", "motion": "bends P₂O₇ groups"}, {"frequency_cm-1": 589, "symmetry": "Bu (⊥ b)", "relative_intensity": 28, "raman_active": false, "kinetic_energy": "O 69%, P 22%", "motion": "bends P₂O₇ groups"}, {"frequency_cm-1": 596, "symmetry": "Au (∥ b)", "relative_intensity": 2, "raman_active": false, "kinetic_energy": "O 78%", "motion": "bends P₂O₇ groups"}, {"frequency_cm-1": 619, "symmetry": "Bg", "relative_intensity": null, "raman_active": true, "kinetic_energy": "O 86%", "motion": "bends P₂O₇ groups"}, {"frequency_cm-1": 651, "symmetry": "Ag", "relative_intensity": null, "raman_active": true, "kinetic_energy": "O 89%", "motion": "bends P₂O₇ groups"}, {"frequency_cm-1": 651, "symmetry": "Bu (⊥ b)", "relative_intensity": 23, "raman_active": false, "kinetic_energy": "O 85%", "motion": "bends P₂O₇ groups"}, {"frequency_cm-1": 679, "symmetry": "Au (∥ b)", "relative_intensity": 4, "raman_active": false, "kinetic_energy": "O 85%", "motion": "bends P₂O₇ groups"}, {"frequency_cm-1": 743, "symmetry": "Ag", "relative_intensity": null, "raman_active": true, "kinetic_energy": "O 51%, P 49%", "motion": "stretches P–O symmetrically"}, {"frequency_cm-1": 743, "symmetry": "Au (∥ b)", "relative_intensity": 9, "raman_active": false, "kinetic_energy": "P 49%, O 49%", "motion": "stretches P–O symmetrically"}, {"frequency_cm-1": 879, "symmetry": "Bu (⊥ b)", "relative_intensity": 40, "raman_active": false, "kinetic_energy": "O 80%, P 20%", "motion": "stretches P–O"}, {"frequency_cm-1": 886, "symmetry": "Bg", "relative_intensity": null, "raman_active": true, "kinetic_energy": "O 79%, P 21%", "motion": "stretches P–O"}, {"frequency_cm-1": 934, "symmetry": "Ag", "relative_intensity": null, "raman_active": true, "kinetic_energy": "O 69%, P 31%", "motion": "stretches P–O"}, {"frequency_cm-1": 941, "symmetry": "Au (∥ b)", "relative_intensity": 30, "raman_active": false, "kinetic_energy": "O 68%, P 32%", "motion": "stretches P–O"}, {"frequency_cm-1": 957, "symmetry": "Bu (⊥ b)", "relative_intensity": 63, "raman_active": false, "kinetic_energy": "O 83%, P 16%", "motion": "stretches P–O antisymmetrically"}, {"frequency_cm-1": 966, "symmetry": "Bg", "relative_intensity": null, "raman_active": true, "kinetic_energy": "O 94%", "motion": "stretches P–O"}, {"frequency_cm-1": 1037, "symmetry": "Bu (⊥ b)", "relative_intensity": 100, "raman_active": false, "kinetic_energy": "O 80%, P 19%", "motion": "stretches P–O"}, {"frequency_cm-1": 1064, "symmetry": "Au (∥ b)", "relative_intensity": 7, "raman_active": false, "kinetic_energy": "O 75%, P 25%", "motion": "stretches P–O"}, {"frequency_cm-1": 1080, "symmetry": "Ag", "relative_intensity": null, "raman_active": true, "kinetic_energy": "O 75%, P 25%", "motion": "stretches P–O"}, {"frequency_cm-1": 1127, "symmetry": "Bu (⊥ b)", "relative_intensity": 62, "raman_active": false, "kinetic_energy": "O 59%, P 41%", "motion": "stretches P–O antisymmetrically"}, {"frequency_cm-1": 1133, "symmetry": "Bg", "relative_intensity": null, "raman_active": true, "kinetic_energy": "O 66%, P 34%", "motion": "stretches P–O antisymmetrically"}, {"frequency_cm-1": 1141, "symmetry": "Au (∥ b)", "relative_intensity": 100, "raman_active": false, "kinetic_energy": "O 57%, P 43%", "motion": "stretches P–O antisymmetrically"}, {"frequency_cm-1": 1175, "symmetry": "Bg", "relative_intensity": null, "raman_active": true, "kinetic_energy": "O 59%, P 41%", "motion": "stretches P–O antisymmetrically"}, {"frequency_cm-1": 1180, "symmetry": "Ag", "relative_intensity": null, "raman_active": true, "kinetic_energy": "O 59%, P 41%", "motion": "stretches P–O antisymmetrically"}]}, "ground_state": {"method": "r²SCAN", "program": "dft", "energy_above_hull_meV_per_atom": 0, "magnetic_order": "none"}, "notes_on_the_results": {"notes": ["The second strongest line, at 1141 cm⁻¹, is 100% as strong as the strongest, so a small error could make them change places.", "The Born charges, as means over directions and each element's atoms, are 1.83 for Pd, 4.06 for P and −1.68 for O. A line's dipole needn't follow from the mean Born charges, since their principal values run from 0.49 to 3.06 for Pd and from −3.41 to −0.63 for O.", "The remaining notes are on the crystal's structure and ground state.", "Learned potentials relaxed some other structures of this formula and put them higher, and DFT didn't calculate them, so one may still be lower."]}, "run_times": {"this_property": ["r²SCAN DFPT Γ-point phonons, permittivity and Born charges with their ground state (22 atoms, 100 k-points, further k-points of its own for the field's response): 1.8 min on 16 vCPUs (AMD EPYC)."]}}